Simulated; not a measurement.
{"formula": "LaRu2Sn2", "space_group": "I4/mmm", "property": "plasma frequency and Fermi velocity", "method": {"name": "r²SCAN", "program": "The DFT code and BoltzTraP2 26.3.1", "known_error": "In our tests on 28 metals, its plasma frequencies missed the measured ones by 13% in the median and were mostly too high, most of all in the magnets Fe and FeSn, at 1.7 and 2.6 times the measured."}, "notes": ["BoltzTraP2 interpolated the bands from 180 irreducible k-points. The sums over the Fermi surface are at 300 K, without spin–orbit coupling. The plasma frequency is Drude's, unscreened. All electrons are taken to have one mean free path λ, which isn't calculated. Correlations that make electrons heavier are left out."], "structure": {"cell": {"a": 4.568, "c": 10.695}, "sites": [["La", "2a", 0, 0, 0], ["Ru", "4d", 0, 0.5, 0.25], ["Sn", "4e", 0, 0, 0.3638]], "relaxed_in": "r²SCAN", "starting_structure": "a calculated one from the Alexandria database"}, "values": {"plasma_frequency_eV": 3.6, "rms_fermi_velocity_1e5_m_per_s": 4.9, "resistivity_times_mean_free_path_1e-16_ohm_m2": 19.6, "lowest_plasma_frequency_eV": 2.91, "highest_plasma_frequency_eV": 4.67, "resistivity_times_mean_free_path_along_best_axis_1e-16_ohm_m2": 12.5, "resistivity_times_mean_free_path_along_worst_axis_1e-16_ohm_m2": 27.4}, "ground_state": {"method": "r²SCAN", "program": "dft", "energy_above_hull_meV_per_atom": 65, "magnetic_order": "none"}, "notes_on_the_results": {"notes": ["The plasma frequency is 2.91 eV in the ab plane and 4.67 along c, with a root mean square of 3.60. On their own k-mesh, these sums have 0.46 states per eV and atom at the Fermi level.", "The resistivity times λ is 27.4 × 10⁻¹⁶ Ω m² in the ab plane and 12.5 along c, with a harmonic mean of 19.6."]}, "run_times": {"this_property": ["r²SCAN single point with band energies, 3 runs (5 atoms, 400 k-points): from 12 s (bands at 66 k-points) to 25 s (bands at 320 k-points) on 4 vCPUs (Intel Xeon), summing to 56 s.", "BoltzTraP2, band interpolation and Boltzmann transport, 2 runs (5 atoms, 5 bands): 5 s (66 irreducible k-points) and 5 s (180 irreducible k-points) on 4 vCPUs (AMD EPYC).", "Together these used 4.4 vCPU-minutes."]}}